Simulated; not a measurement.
{"material": "amorphous Ge₃₉Sb₂₀Te₄₁", "family": "selector and phase-change alloys", "design": {"base": "Te", "second": "Ge", "second_percent": 39, "third": "Sb", "third_percent": 20, "fourth": null, "fourth_percent": 0}, "nominal_atomic_percent": {"Ge": 39.0, "Sb": 20.0, "Te": 41.0}, "method": "A learned potential (a NEP) cooled 6 melts of about 100 atoms (starting temperature 1200 K) at 0.7 K/ps, under 0.3 GPa, and another, PET-MAD, annealed them. r²SCAN+rVV10 then relaxed each glass's atoms and volume at 0 K. The melts were cooled under a load, which was chosen to bring six trial glasses near their measured densities. So fast a quench leaves more disorder than a real glass has, and the composition may really crystallise or unmix. The cells were relaxed in r²SCAN+rVV10 at one k-point, without spin, first by VASP and then more tightly by our DFT code, which moved a cell's atoms by up to 0.54 Å. The density, the neighbours, the spectrum and HSE06's levels are our DFT code's, of the cells as it left them. The moduli, the formation energy and any dielectric constant are VASP's, of the cells as VASP had left them. A cell counts as relaxed if no force is over 0.15 eV/Å. A learned potential proposes how the ions follow a strain or a field, and directions in which it slides are pinned. That can leave one cell's modulus a fifth too high. The moduli are Voigt's averages, an upper bound. Neighbours are counted within 0.4 Å of the sum of their covalent radii but not across four-membered rings, and their means are over the atoms. The mean bond length averages each kind of bond's median. The formation energy is from the elements' crystals and molecules, whose runs had their own cutoff and k-meshes, with no correction. The electrons' responses are plain r²SCAN's. The spectrum is our DFT code's, of independent electrons on a 2×2×2 mesh, with the empty bands raised by HSE06's shift. Tauc's line is fitted where α is 100,000 to 400,000 per cm. The index is at 1550 nm, from that spectrum alone. The index leaves out the defects' absorption, below the Tauc gap or under 0.25 eV in r²SCAN. A nearly gapless cell's index can be a fifth from the others'. The gap between a cell's HSE06 levels is left out where its gap at Γ in r²SCAN+rVV10 is under 0.25 eV, as such a cell may have a lower state with spin. In plain r²SCAN the mean gap of the cells whose HSE06 gaps are given is 0.45 eV at Γ, but 0.17 eV on the spectrum's mesh, so a gap at Γ can overstate a cell's band gap.", "check_against_measurements": {"summary": "Against measurements on chalcogenide films and glasses, this method's mean error, and its root-mean-square error in a change, were: density 3% low and 4% (32 cases, and 1 with no value); Young's modulus 14% low and 20% (32 cases); index 7% high and 11% (18 cases); dielectric constant κ 4% high and 24% (8 cases, and 2 with no value); Tauc gap 22% low and 29% (27 cases). Over amorphous materials of all sorts, they were 1% high and 2% for 50 bond lengths, and 1% high and 13% for 53 coordination numbers. Between like materials the Tauc gap did no better than predicting no change. There were too few cases to judge dielectric constant κ. No formation energy or thermal conductivity was compared. The check didn't have our DFT code's relaxation, spectra and levels, so the errors with those are untested.", "properties": {"density": {"bar": "met", "least_change_taken_as_resolved": "10%"}, "Young's modulus": {"bar": "missed, with an error in a change of 20%, against a bar of 13% and 44% for predicting no change", "least_change_taken_as_resolved": "22%"}, "refractive index": {"bar": "missed, with an error in a change of 11%, against a bar of 3.5% and 22% for predicting no change", "least_change_taken_as_resolved": "13%"}, "mean bond length": {"bar": "missed, with an error in a change of 2.7% among films, against a bar of 2% and 22% for predicting no change", "least_change_taken_as_resolved": "4%"}, "mean coordination number": {"bar": "missed, with an error in a change of 13% (15% among films), against a bar of 10% and 69% for predicting no change", "least_change_taken_as_resolved": "17%"}}, "failed": {"Tauc gap, between like materials": "an error in a change of 29%, against a bar of 9% and 24% for predicting no change"}}, "density_g_per_cm3": {"mean": 5.657, "standard_error": 0.038, "cells": 6}, "youngs_modulus_gpa": null, "refractive_index": {"mean": 4.954, "standard_error": 0.104, "cells": 6}, "tauc_gap_ev": {"mean": 0.418, "standard_error": 0.043, "cells": 6}, "mean_coordination": {"mean": 3.047, "standard_error": 0.022, "cells": 6}, "mean_bond_length_angstrom": {"mean": 2.715, "standard_error": 0.011, "cells": 6}, "formation_energy_ev_per_atom": {"mean": 0.074, "standard_error": 0.002, "cells": 6}, "reuss_lower_bound_on_youngs_modulus_gpa": null, "neighbours": {"Ge": {"Ge": {"number": 1.231, "median_distance_angstrom": 2.511}, "Sb": {"number": 0.547, "median_distance_angstrom": 2.703}, "Te": {"number": 1.893, "median_distance_angstrom": 2.705}}, "Sb": {"Ge": {"number": 1.067, "median_distance_angstrom": 2.703}, "Sb": {"number": 0.833, "median_distance_angstrom": 2.92}, "Te": {"number": 1.242, "median_distance_angstrom": 2.883}}, "Te": {"Ge": {"number": 1.801, "median_distance_angstrom": 2.705}, "Sb": {"number": 0.606, "median_distance_angstrom": 2.883}}}, "spectrum": {"note": "Near and below the gap it includes the defect states that so fast a quench leaves. There one cell's transition can dominate, and so coarse a mesh can exaggerate it. Points that those lowest transitions dominate are left out.", "photon_energy_ev": [0.9, 1.4, 1.9, 2.4, 2.9, 3.4], "epsilon_2": [10.176, 14.942, 18.043, 19.612, 19.507, 17.784]}, "each_cells_hse06_gap_between_levels_at_gamma_ev": [0.575, 0.711, 0.488, 0.745, null, 0.656], "hse06_shift_of_the_spectrum_ev": 0.235, "each_cells_refractive_index": [4.56, 4.964, 4.845, 4.902, 5.192, 5.269], "notes_on_the_results": {"why_null": "Values of youngs_modulus_gpa and reuss_lower_bound_on_youngs_modulus_gpa that aren't known to be sound are left out.", "remarks": ["Cell 1 gave no response to a field. The electrons didn't reach self-consistency.", "Cell 2 gave no response to a field. As VASP had left it, its ε∞ was very uneven or far too large, as a level in the gap can make it, and is left out.", "Cell 3 gave no response to a field. The electrons didn't reach self-consistency.", "Cell 4 gave no response to a field. As VASP had left it, its gap in r²SCAN is under 0.25 eV, which is too narrow for a finite field.", "HSE06's highest filled and lowest empty levels at Γ may be a defect's.", "HSE06's shift is how much further apart it puts the six levels on each side of the gap, on average, than r²SCAN does.", "Tauc's line is fitted to the cells' mean r²SCAN spectrum of independent electrons, raised by HSE06's shift, where α is 100,000 to 400,000 cm⁻¹.", "The cells that have a spectrum have a mean density of 5.657 g/cm³.", "These cells' mean spectrum absorbs at the index's wavelength (α is about 80,000 cm⁻¹), so that figure is the real part."]}, "run_times": ["melt and quench on a learned NEP in LAMMPS, and an anneal on PET-MAD-S 1.6, 6 runs (100 atoms): 676 to 1,263 s each on 4 vCPUs (AMD EPYC, Intel Xeon).", "r²SCAN+rVV10 relaxation in our DFT code, 6 runs (100 atoms): 76 to 124 s each on 8 vCPUs (AMD EPYC).", "r²SCAN optical spectrum and HSE06 levels in our DFT code, 6 runs (100 atoms): 113 to 159 s each on 16 vCPUs (AMD EPYC)."]}